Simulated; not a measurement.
{"formula": "Tl2ReCl5F", "space_group": "I4mm", "property": "Bader charges", "method": {"name": "r²SCAN+rVV10, with Bader's analysis of the density", "program": "our DFT code", "known_error": "In our tests on over 100 crystals, our DFT code's and VASP's mean charges of an element differed by 0.01 e in the median, and by about 0.3 e at most, in perchlorates, where our DFT code's match a calculation with all the electrons."}, "notes": ["A Bader charge is not an oxidation state: in a salt it's usually smaller, and in an alloy it also counts how the atoms share the space.", "Our own script averages the atoms' charges, and gives any maximum of the density on a bond between two like atoms of a non-metal or metalloid to those atoms.", "The values leave out spin–orbit coupling.", "The remaining notes are on the crystal's structure and ground state.", "Without a U, the gap in r²SCAN+rVV10 of a compound with moments on an open d shell can be several times too narrow.", "With spin–orbit coupling a gap in r²SCAN+rVV10 is usually too narrow, so it needn't be nearer the real one than the gap without.", "The magnetic orders were compared without spin–orbit coupling, which is strong on Re, and can change which is lowest.", "r²SCAN+rVV10 can choose the wrong magnetic order, or give one to a crystal that really has none."], "values": {"mean_charges_e": {"Tl": 0.81, "Re": 1.94, "Cl": -0.57, "F": -0.69}, "mean_basin_volumes_Å3": {"Tl": 29.7, "Re": 12.7, "Cl": 26.7, "F": 17.0}}, "structure": {"cell": {"a": 6.859, "c": 9.48}, "sites": [["Tl", "4b", 0, 0.5, 0], ["Re", "2a", 0, 0, 0.2486], ["Cl", "2a", 0, 0, 0.4957], ["Cl", "8c", 0.243, 0.243, 0.2472], ["F", "2a", 0, 0, 0.0429]], "relaxed_in": "r²SCAN+rVV10", "starting_structure": "a calculated one from the Alexandria database"}, "ground_state": {"method": "r²SCAN+rVV10", "program": "our DFT code", "energy_above_hull_meV_per_atom": 20, "magnetic_order": "antiferromagnetic"}, "run_times": {"this_property": ["Our DFT code, r²SCAN+rVV10 single point with Bader charges (18 atoms, 96 k-points, spin-polarised): 41 s on 16 vCPUs (Intel Xeon)."]}}